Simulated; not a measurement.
{"formula": "InO", "space_group": "I4/mmm", "property": "Seebeck coefficient against doping and temperature", "of": {"carriers": "electrons"}, "method": {"name": "Boltzmann equation at a constant relaxation time, on HSE06's bands with spin–orbit coupling, as our own script fitted them to its levels and r²SCAN's", "program": "The DFT code and BoltzTraP2 26.3.1"}, "notes": ["BoltzTraP2 interpolated the bands from 198 k-points that symmetry leaves distinct, and misses further points near the edges by about 1 meV.", "Each mass is that of one parabolic band with as many electrons and the same conductivity or Seebeck coefficient.", "The values without an axis are for grains of all orientations side by side.", "While one sign of carrier conducts, the coefficient depends on how the relaxation time changes with energy, and not on its length. The second set of values has scattering in proportion to the density of states, which in doped crystals missed measurements by more, nearly always falling short, and sometimes had the wrong sign.", "The highest power factor is sought among the dopings of 10¹⁷ to 10²¹ per cm³ that give the coefficient the carriers' own sign, and leave the Fermi level within 0.5 eV of the gap.", "Doping only moves the Fermi level in the static crystal's bands, which is crude at 10²¹ per cm³. Phonon drag and polarons are left out, and whether the crystal can be so doped or so heated isn't calculated.", "The remaining notes are on the crystal's structure and ground state.", "The gap of an oxide of Zn, Cd, In or tetravalent Sn in r²SCAN is often half the real one."], "caution": "Some of these results are doubtful; see the notes after them.", "values": {"net_doping_per_cm3": [1e+18, 1e+19, 1e+20, 1e+21], "seebeck_coefficient_microvolt_per_K": {"300 K": [-284, -114, -29, null], "600 K": [-374, -187, -58, null], "900 K": [-428, -236, -85, null]}, "seebeck_coefficient_with_scattering_by_density_of_states_microvolt_per_K": {"300 K": [-236, -80, -13, null], "600 K": [-323, -141, -28, null], "900 K": [-374, -185, -45, null]}, "seebeck_coefficient_by_axis_microvolt_per_K": {"a": {"300 K": [-287, -116, -30, null], "600 K": [-377, -190, -60, null], "900 K": [-431, -239, -88, null]}, "c": {"300 K": [-282, -113, -28, null], "600 K": [-371, -184, -56, null], "900 K": [-425, -233, -83, null]}}, "conductivity_over_relaxation_time_1e18_per_ohm_m_s": {"300 K": [0.16, 1.5, 12, null], "600 K": [0.15, 1.5, 12, null], "900 K": [0.14, 1.4, 12, null]}, "conductivity_over_relaxation_time_by_axis_1e18_per_ohm_m_s": {"a": {"300 K": [0.1, 0.99, 8.6, null], "600 K": [0.098, 0.96, 8.5, null], "900 K": [0.094, 0.93, 8.4, null]}, "c": {"300 K": [0.27, 2.6, 20, null], "600 K": [0.25, 2.5, 20, null], "900 K": [0.24, 2.3, 20, null]}}, "undoped_seebeck_coefficient_microvolt_per_K": {"900 K": -346}, "undoped_seebeck_coefficient_with_scattering_by_density_of_states_microvolt_per_K": {"900 K": -892}, "undoped_seebeck_coefficient_by_axis_microvolt_per_K": {"a": {"900 K": -833}, "c": {"900 K": -99}}, "undoped_conductivity_over_relaxation_time_1e18_per_ohm_m_s": {"900 K": 0.00028}, "undoped_conductivity_over_relaxation_time_by_axis_1e18_per_ohm_m_s": {"a": {"900 K": 0.00014}, "c": {"900 K": 0.00055}}, "undoped_carriers_of_each_sign_per_cm3": {"900 K": 1400000000000000.0}, "fermi_level_above_the_conduction_band_bottom_eV": {"300 K": [-0.02, 0.08, 0.36, null], "600 K": [-0.09, 0.05, 0.35, null], "900 K": [-0.19, 0.0, 0.34, null]}, "conductivity_mass_in_electron_masses": {"300 K": [0.18, 0.19, 0.23, null], "600 K": [0.19, 0.19, 0.23, null], "900 K": [0.2, 0.2, 0.23, null]}, "seebeck_mass_in_electron_masses": {"300 K": [0.19, 0.2, 0.21, null], "600 K": [0.2, 0.2, 0.21, null], "900 K": [0.2, 0.2, 0.21, null]}, "highest_power_factor_over_relaxation_time_1e10_W_per_m_K2_s": {"300 K": 2.0, "600 K": 5.4, "900 K": 9.6}, "doping_at_that_power_factor_per_cm3": {"300 K": 7e+18, "600 K": 2e+19, "900 K": 4e+19}, "seebeck_coefficient_at_that_power_factor_microvolt_per_K": {"300 K": -136, "600 K": -136, "900 K": -138}, "gap_of_these_bands_eV": 1.64}, "structure": {"cell": {"a": 3.914, "c": 9.507}, "sites": [["In", "4e", 0, 0, 0.1458], ["O", "4d", 0, 0.5, 0.25]], "relaxed_in": "r²SCAN", "starting_structure": "a calculated one from the Alexandria database"}, "ground_state": {"method": "r²SCAN", "program": "dft", "energy_above_hull_meV_per_atom": 0, "magnetic_order": "none"}, "notes_on_the_results": {"notes": ["The bands are r²SCAN's, corrected by a fit to HSE06's own levels at 65 k-points. Near the edges the fit misses a point that is left out of it by about 1 meV, on average.", "The bands have a gap of 1.64 eV, against a gap of 1.08 eV in r²SCAN with spin–orbit coupling.", "Within 0.3 eV of their bottom, the conduction bands have minima at the zone-boundary point k = (0, 0, 1) (one valley). Here k is in the reciprocal axes of the conventional cell. Valleys with a barrier of under 15 meV between them count as one.", "The undoped values hang on the gap, and the coefficient above all on the assumption that electrons and holes have the same relaxation time. At 900 K they hold only for a perfect crystal, since a real one's defects can outnumber so few carriers. At 900 K the coefficient can be tens of μV/K off, since the sums count no state over 18 kT from the Fermi level. At 300 and 600 K the gap is too wide for the sums to give them.", "A null Seebeck coefficient at one doping is where the Fermi level would lie over 0.5 eV beyond the gap, which wasn't calculated."], "on_the_method": {"known_error": "In our only tests with gaps over 1 eV in r²SCAN, on three oxides and TiCoSb, whose gaps reach 2.2 eV, it fell short of all 14 measured coefficients, typically by a third."}}, "run_times": {"this_property": ["r²SCAN+SOC single point with band energies, 6 runs (4 atoms, 128 k-points): from 8 s (bands at 16 k-points) to 19 s (bands at 30 k-points) on 4 vCPUs, summing to 71 s.", "Gaussian-process model of a hybrid's correction to the bands, 3 runs: 1 s each on 4 vCPUs, summing to 3 s.", "HSE06+SOC single point with band energies, 2 runs (4 atoms, 147 k-points, light settings): 28 s (bands at 20 k-points) and 36 s (bands at 25 k-points) on 16 vCPUs (AMD EPYC).", "BoltzTraP2, band interpolation and Boltzmann transport (4 atoms, 2 bands, 198 irreducible k-points): 13 s on 4 vCPUs (Intel Xeon).", "BoltzTraP2, band interpolation and search for valleys (4 atoms, 2 bands, 198 irreducible k-points): 13 s on 4 vCPUs (Intel Xeon).", "Together these used 24 vCPU-minutes."]}}